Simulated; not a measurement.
{"formula": "Sc2(SeO3)2(SeO4)", "space_group": "P2_1/c", "property": "lattice thermal conductivity", "of": {"temperature_K": 600}, "method": {"name": "the phonons' Boltzmann equation with three-phonon, four-phonon and isotope scattering, and wave-like tunnelling between branches, on forces from r²SCAN", "program": "The DFT code, phono3py 4.13 and FourPhonon 1.3, with our own scripts for the force constants", "known_error": "In our tests near 300 K, some in PBEsol, crystals that were too anharmonic for this method or had imaginary modes came out at 0.3 to 4 times the measured value."}, "notes": ["An element's sites are numbered in the order in which the structure lists them.", "Wavevectors q are in the reciprocal axes of the conventional cell.", "The remaining notes are on the crystal's structure and ground state.", "The gap in r²SCAN is typically 20 to 30% too narrow, by our tests."], "caution": "Some of these results are doubtful; see the notes after them.", "values": {"conductivity_W_per_m_K": null}, "structure": {"cell": {"a": 6.555, "b": 10.881, "c": 12.775, "beta": 104.01}, "sites": [["Sc", "4e", 0.1991, 0.1602, 0.409], ["Sc", "4e", 0.2688, 0.7093, 0.5368], ["Se", "4e", 0.1397, 0.6478, 0.7794], ["Se", "4e", 0.2869, 0.1039, 0.0454], ["Se", "4e", 0.3207, 0.5304, 0.1491], ["O", "4e", 0.0701, 0.1954, 0.0011], ["O", "4e", 0.0808, 0.2208, 0.7714], ["O", "4e", 0.0896, 0.5089, 0.815], ["O", "4e", 0.1236, 0.6305, 0.0864], ["O", "4e", 0.2294, 0.5282, 0.4784], ["O", "4e", 0.2734, 0.725, 0.8833], ["O", "4e", 0.2901, 0.6357, 0.6934], ["O", "4e", 0.3121, 0.0743, 0.5531], ["O", "4e", 0.4124, 0.1808, 0.9611], ["O", "4e", 0.4913, 0.1319, 0.3688]], "relaxed_in": "r²SCAN", "starting_structure": "a measured one from the Crystallography Open Database"}, "ground_state": {"method": "r²SCAN", "program": "dft", "energy_above_hull_meV_per_atom": 0, "magnetic_order": "none"}, "notes_on_the_results": {"notes": ["The conductivity isn't settled, since the calculation gives its phonons a mean width of 16.2% of their frequencies, counting none as over 100%, which is too wide for the method, whose limit is 8%. That width may be the method's error, since the crystal has stiff bonds, with phonons up to 970 cm⁻¹, and where such bonds swing, as in a molecular ion, this method can overstate four-phonon scattering. Without four-phonon scattering, whose calculated rates are unsure once they are so high, the mean width would be 7.2%. The fitted force constants give no imaginary phonon.", "The solution itself came to 0.90 W/(m K), as a mean over directions. That and the figures below may be far off, and count as no values. In our tests, crystals that were too anharmonic mostly came out at 0.4 to 0.9 times their measured conductivities, but CuI at 4 times. The force constants were fitted to the forces in 70 randomly displaced supercells, with Born charges found by perturbation theory with r²SCAN.", "By direction, the solution came to 0.90 W/(m K) along a, 1.05 along b and 0.75 along c.", "The heat capacity is 2.55 MJ/(m³ K). In displacements as large as classical thermal motion's, the cubic forces are 21% of the harmonic ones. The strongest bonds set that figure, which says little of a loosely held atom. Over all the modes, most of which carry little heat, the phonons' widths are on average 16.2% of their frequencies, and would be 7.2% without four-phonon scattering. Four-phonon collisions make 40% of the scattering of those that carry the heat.", "Half of the heat is carried by phonons below 74 cm⁻¹, and nine tenths below 716, in a spectrum that reaches 970 and whose widest gap runs from 563 to 648. Half is carried by free paths of over 0.63 nm, in modes that hold 1.3% of the heat capacity. Half is carried by phonons that are faster than 2.0 km/s, and half by those that live longer than 0.31 ps. These medians follow whichever modes still carry the heat, so more scattering can raise them.", "By frequency, in steps of 100 cm⁻¹ from zero, the shares of the heat are 54, 9, 6, 6, 3, 1, 9 and 8%, with 4% above 800. By branch, counted from the lowest at each wavevector, the first 6 carry 19, 15, 6, 1, 1 and 2%, and the other 174 together 55%.", "These are the 8 modes with the largest shares of the heat on this mesh of 63 wavevectors, each with its number of equivalent wavevectors, its frequency, speed and lifetime, and their joint share: branch 2 at q = (0, 0, 1/3), ×2, 24 cm⁻¹, 2.4 km/s, 5.5 ps, 5.9%; branch 1 at q = (0, 1/3, 0), ×2, 26 cm⁻¹, 2.2 km/s, 4.5 ps, 4.9%; branch 2 at q = (1/7, 0, 0), ×2, 23 cm⁻¹, 3.0 km/s, 3.5 ps, 4.2%; branch 1 at q = (1/7, 0, 0), ×2, 17 cm⁻¹, 2.3 km/s, 5.5 ps, 4.2%; branch 1 at q = (1/7, 0, −1/3), ×2, 29 cm⁻¹, 2.5 km/s, 2.7 ps, 2.9%; branch 3 at q = (1/7, 0, 0), ×2, 42 cm⁻¹, 4.5 km/s, 0.99 ps, 2.8%; branch 3 at q = (0, 0, 1/3), ×2, 35 cm⁻¹, 2.7 km/s, 1.6 ps, 2.2%; branch 1 at q = (0, 0, 1/3), ×2, 19 cm⁻¹, 2.0 km/s, 1.9 ps, 1.5%. The modes nearest Γ also stand for the longer waves that the mesh misses, so their shares, and those of the lowest frequencies, depend on the mesh. The four-phonon rates are sampled at random, so the lifetime and share of a mode that is scattered mostly that way can be far off.", "It would be 23% higher without four-phonon scattering, the same with one isotope of each element, and the same by relaxation times, which treat every collision as resisting the flow. Tunnelling between modes gives 83% of it, or 0.75 W/(m K), which is left out of the shares of the heat above. Our own correction for the longest sound waves, which phono3py's mesh samples poorly, gives 2% of the conductivity. In grains of 100 nm, whose walls scatter every phonon, it is 0.89 W/(m K), or 99% as much. That includes 0.75 W/(m K) of tunnelling, which was calculated again with the walls' scattering added to the modes' widths. Of the heat in those grains, tunnelling aside, half is carried below 84 cm⁻¹ and nine tenths below 721, and the lowest three branches carry 38%. With tunnelling, the conductivity within such a grain is 0.90 W/(m K) along a, 1.05 along b and 0.74 along c. Tunnelling isn't calculated again for the mean values without four-phonon scattering and with one isotope of each element, but is held at 0.75 W/(m K).", "By the fitted force constants, the lowest optical mode at Γ is 45 cm⁻¹, with 43% of its kinetic energy on O (11% on O2), 42% on Se (26% on Se1) and 16% on Sc (11% on Sc2); and the lowest mode of the waves that double the cell, at q = (0, 0, 1/2), is 28 cm⁻¹, moving the atoms mostly along a, with 49% of its kinetic energy on Se (20% on Se2 and 15% on Se3), 33% on O and 18% on Sc. Under 40 cm⁻¹ the fit can be off by tens of cm⁻¹, and can hide a weak instability. A mode can be low because its atoms are heavy, so these shares needn't show which atom is held most loosely.", "At 600 K its phonons are strongly damped. Heat then also shifts their frequencies, which is left out, and can change the value by a third or more. The widths and the four-phonon share may be too high, and the conductivity too low, since the crystal has stiff bonds, with phonons up to 970 cm⁻¹, and where such bonds swing, as in a molecular ion, this method can overstate four-phonon scattering.", "A separate calculation of its harmonic spectrum, by frozen waves, found no imaginary mode at its own wavevectors."]}, "run_times": {"this_property": ["Drawing of randomly displaced supercells: 13 s on 4 vCPUs (Intel Xeon).", "r²SCAN single point, 74 runs: from 10 s (180 atoms, 1 k-point) to 3.2 min (300 atoms, 2 k-points) on 16 vCPUs, summing to 54 min.", "r²SCAN DFPT permittivity and Born charges with their ground state (60 atoms, 16 k-points, further k-points of its own for the field's response): 43 s on 16 vCPUs (AMD EPYC).", "phono3py and FourPhonon, phonon Boltzmann transport with three-phonon scattering and randomly sampled four-phonon processes, after a fit of force constants to given forces (60 atoms, 63 three-phonon q-points): 29 min on 32 vCPUs (AMD EPYC).", "Together these used 30 vCPU-hours."]}}